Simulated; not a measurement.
{"formula": "Ba2P6O17", "space_group": "P2_1", "property": "surface energy and band edges", "of": {"face": "(0 0 1)", "termination": "half a plane of O, with O at 0.45 Å, half a plane of P at 0.92 Å, O at 1.27 Å, O at 1.75 Å, half a plane of O at 1.92 Å and O at 2.02 Å beneath it as cut"}, "method": {"name": "r²SCAN on a slab, with HSE06 for the band edges that are marked so", "program": "dft", "known_error": "In our tests on ten faces, ionisation energies were on average 0.4 eV off in HSE06 and 0.8 in r²SCAN, and up to 1.1 and 1.7 too low (MgO), and seven faces' affinities 0.3 and 0.4 eV off on average, and up to 0.9 and 1.2; the surface energy is untested."}, "notes": ["The band edges are the crystal's own, and leave out the face's states in the gap.", "The cut isn't flat, but goes round some atoms.", "The cut breaks 12.1 Ba–O (2.67 to 2.98 Å) bonds per nm², for the two new faces together.", "The slab is bare and stoichiometric. A learned potential (PET-OMat) chose its cut and starting positions, from which r²SCAN relaxed it, with its middle held. A reconstruction may have been missed.", "The remaining notes are on the crystal's structure and ground state.", "The gap in r²SCAN is typically 20 to 30% too narrow, by our tests."], "caution": "Some of these results are doubtful; see the notes after them.", "values": {"surface_energy_J_per_m2": 0.54, "ionisation_energy_eV": 8.66, "electron_affinity_eV": 2.4, "ionisation_energy_hse06_eV": 9.54, "electron_affinity_hse06_eV": 2.1, "gap_at_face_eV": 4.5, "filled_surface_states_above_valence_top_eV": 1.62, "empty_surface_states_below_conduction_bottom_eV": 0.14, "tensile_surface_stress_averaged_over_directions_N_per_m": 0.2, "outer_atoms_move_out_from_slab_middle_A": {"O": 0.07}}, "structure": {"cell": {"a": 7.388, "b": 13.424, "c": 7.46, "beta": 105.64}, "sites": [["Ba", "2a", 0.1148, 0, 0.2639], ["Ba", "2a", 0.163, 0.2163, 0.7048], ["P", "2a", 0.009, 0.7818, 0.8253], ["P", "2a", 0.0643, 0.4972, 0.2775], ["P", "2a", 0.3864, 0.6918, 0.8448], ["P", "2a", 0.3905, 0.4778, 0.8564], ["P", "2a", 0.3994, 0.7827, 0.4983], ["P", "2a", 0.4789, 0.4688, 0.2765], ["O", "2a", 0.0383, 0.3805, 0.3032], ["O", "2a", 0.0188, 0.2998, 0.9891], ["O", "2a", 0.0595, 0.5474, 0.4532], ["O", "2a", 0.0618, 0.0365, 0.8984], ["O", "2a", 0.0813, 0.1991, 0.2996], ["O", "2a", 0.2039, 0.821, 0.4327], ["O", "2a", 0.2272, 0.4104, 0.7952], ["O", "2a", 0.2374, 0.7727, 0.8556], ["O", "2a", 0.2759, 0.5082, 0.2533], ["O", "2a", 0.2939, 0.5879, 0.8676], ["O", "2a", 0.3691, 0.0316, 0.6132], ["O", "2a", 0.3971, 0.6903, 0.6374], ["O", "2a", 0.4319, 0.2077, 0.0205], ["O", "2a", 0.4638, 0.9859, 0.2433], ["O", "2a", 0.4726, 0.3598, 0.3478], ["O", "2a", 0.4964, 0.4574, 0.0725], ["O", "2a", 0.4905, 0.2532, 0.6297]], "relaxed_in": "r²SCAN", "starting_structure": "a calculated one from the Materials Project", "slab": {"atoms": 150, "thickness_A": 21.6, "surface_cell": {"a": 7.39, "b": 13.42, "gamma": 90.0}}}, "ground_state": {"method": "r²SCAN", "program": "dft", "energy_above_hull_meV_per_atom": 0, "magnetic_order": "none"}, "notes_on_the_results": {"notes": ["The gap is wider than any in our tests, so the band edges may be off by more than in those.", "The remaining notes are on the crystal's structure and ground state.", "Learned potentials relaxed some other structures of this formula and put them higher, and DFT didn't calculate them, so one may still be lower."]}, "run_times": {"this_property": ["The learned potential PET-OMat, first guess at the structure, which DFT may not use (50 atoms): 13 s on 4 vCPUs (Intel Xeon).", "The learned potential PET-OMat, screening and relaxations of candidate slabs, 6 runs: from 5.1 min (at most 128 atoms, 1 face) to 21 min (at most 200 atoms, 7 faces) on 16 vCPUs, summing to 66 min.", "r²SCAN relaxation in a fixed cell, 7 runs (cell with vacuum): from 1.8 min (150 atoms, 4 k-points, 10 steps) to 5.8 min (150 atoms, 6 k-points, 10 steps) on 16 vCPUs, summing to 23 min.", "r²SCAN single point, 24 runs: from 15 s (100 atoms, 2 k-points, cell with vacuum) to 12 min (200 atoms, 32 k-points, cell with vacuum) on 16 vCPUs, summing to 57 min.", "r²SCAN single point with band energies, 4 runs: from 12 s (50 atoms, 12 k-points, bands at 1 k-point) to 6.0 min (150 atoms, 6 k-points, bands at 14 k-points, cell with vacuum) on 16 vCPUs, summing to 15 min.", "HSE06 single point (50 atoms, 12 k-points): 32 s on 32 vCPUs (AMD EPYC).", "HSE06 single point, 2 runs (100 atoms, 2 k-points, cell with vacuum): 74 s to 1.7 min each on 16 vCPUs (AMD EPYC).", "Together these used 44 vCPU-hours.", "These runs were for 7 cuts of its faces together."]}}